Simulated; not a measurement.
{"defect": "interstitial Zn", "place": "5.1 Å into the amorphous In₃GaZn₂O₈ from interface 1, amorphous In₃GaZn₂O₈ under amorphous Al₂O₃", "stack": "amorphous Al₂O₃ on amorphous In₃GaZn₂O₈", "series": ["interstitial Zn in a stack of amorphous Al₂O₃ on amorphous In₃GaZn₂O₈, by its depth at interface 1, amorphous In₃GaZn₂O₈ under amorphous Al₂O₃"], "model": "The clean cell has 270 atoms and is 11.0 × 11.0 Å in the plane. It repeats 15 Å of amorphous In₃GaZn₂O₈ and 12 Å of amorphous Al₂O₃, with no vacuum. The periodic stack has 15 Å of amorphous In₃GaZn₂O₈ and 12 Å of amorphous Al₂O₃, with two abrupt interfaces and no hydrogen. Both glasses were melted and quenched together, with walls to keep their cations from mixing, on the learned potential NEP89, and then annealed on the learned potential PET-MAD, while a restraint kept the layers from polarising along the normal. This one was chosen from 8 that r²SCAN relaxed, by their energies, gaps, built-in fields and odd coordinations. It was quenched as InGaZnO₄, and In then replaced half of the Ga, evenly in depth and on the sites with more neighbours. r²SCAN aged it by keeping whichever of 882 local disturbances lowered it, and relaxed its atoms and its period at a fixed area. The glass rearranged on that replacement, with atoms moving by up to 2.1 Å, so a site may have other neighbours than in the InGaZnO₄ stack. It is one model of many possible local structures.", "method": "Plane-wave PAW DFT in our DFT code, with waves that fade out about a cutoff of 510 eV and end at 561, the one k-point (¼, ¼, ¼) and 0.01 eV of Gaussian smearing. The meta-GGA r²SCAN and the screened hybrid HSE06 each relaxed all the atoms, at a fixed lattice. The learned potential PET-MAD, which knows no charge, relaxed 82 starts near this site and proposed 32 forms. Rough neutral single points, and then the relaxed states' orbitals, suggested which charges could be stable with the Fermi level between about -0.1 and 2.5 eV on HSE06's scale below. No charge past ±4 was tried, nor past ±2 in a cell that differs from the clean one only by an O atom or an added H. r²SCAN relaxed the likeliest forms, and some that were built by rule, with the charge +2, +1 or 0. In each charge that it held, it also relaxed any new form among the lowest two that another learned potential found from those forms and 32 or more distortions. That search had two rounds, whose starts and forms are counted together, repeats included. The second had more and other distortions, and handed up to twice as many forms to r²SCAN. HSE06 relaxed the lowest of them and further starts, with the charge +2 or +1. Each charge's lowest state was then solved again, in every functional, with a free spin and a search for lower electronic states. A charge counts only if it stays at the defect. Its periodic images are removed by this study's own solution of Komsa and Pasquarello's model, with a Gaussian charge and a fitted dipole between layers of calculated permittivity, lined up at the far atoms. As a check, HSE06 relaxed each state again in a cell of twice the area, without that search. A layer's band edges are calculated apart, in the same functional on a k-mesh, and lined up by the potential at its inner atoms. They are the bulk material's, and lack a thin layer's confinement, though a monolayer's are those of the lone sheet. A crystal's have r²SCAN's shift from spin–orbit coupling, which nothing else has, and a glass's lie in the tails of its bands. No energy has vibrations or temperature.", "known_errors": "Against 10 measured levels of dangling bonds at Si and SiC under SiO₂, HSE06 was 0.58 eV off on average (28% of the gap). That failed our check, as it did no better between like cases than predicting no change. On Si its +1/0 levels were on average 0.31 eV too low (28%), and its 0/−1 levels 0.13 eV too high (12%). On SiC those of a C adatom over a second-layer C, which may not be the measured centre, were 2.01 eV too high (62%). Against 46 measured levels of main-group defects in bulk crystals, placed in the middle of such stacks' channels, HSE06 gave a value for 43, and was 0.13 eV off on average (7% of the gap). That missed our marks, but beat predicting no change between like cases. Against 24 measured levels of transition metals placed likewise, HSE06 was 0.18 eV off on average (13% of the gap). That passed our check. Against 9 measured levels in insulators, which are less surely assigned, HSE06 gave a value for 7, and was 0.54 eV off on average (8% of the insulator's calculated gap), mostly too low. That missed our marks, but beat predicting no change between like cases. Against 36 measured valence offsets at insulators, HSE06 was 0.73 eV off on average (36% of their size), mostly too low. That missed our marks, but beat predicting no change between like cases. HSE06's isotropic hyperfine couplings were a median of 22% from 9 measured ones. That missed our marks, but beat predicting no change between like cases. A 4×4 k-mesh moved r²SCAN's formation energies of seven defects by up to 0.03 eV (about 1%) in a stack on Si that is 12 Å wide, and a Si vacancy's by 0.18 eV (about 5%) in one of 11 Å. The search for forms had one round unless the method says two, and it can miss a lower one, above all in a glass. After one round, a harder search put some charge over 0.1 eV lower in r²SCAN in 18 of 70 random defects, by 0.55 eV on average (19% of those formation energies) and up to 1.3. After two, a third round did so in 8 of 50 others, by 0.47 eV on average (23% of those formation energies) and up to 1.0. A state with fewer than two unpaired electrons had our DFT code's light search for lower electronic states, and its standard one lowered none of 180 such states. In 139 defects, VASP's r²SCAN levels on the same structures differed by 0.02 eV on average (0.8% of the first layer's HSE06 gap).", "notes": ["In HSE06 these atoms have left their sites in the clean stack, by up to 1.9 Å: in charge +2, In6. The energies and levels of such a charge include that rearrangement.", "None of the other charges that were tried gave HSE06 a deep level in that range. This cell can't show a shallow level.", "In HSE06 the valence band of amorphous Al₂O₃ reaches into the gap of amorphous In₃GaZn₂O₈, to 0.14 eV, so a level or a Fermi level under that lies in that band."], "conventions": "Edges, levels and orbitals count from each functional's own valence edge of amorphous In₃GaZn₂O₈, where that layer comes nearest to the defect. A formation energy has the Fermi level there, and exchanges atoms with hcp Zn. A solid element has its r²SCAN structure, a dense k-mesh, and no spin unless it's Cr, Mn, Fe, Co or Ni. A hybrid's energy for a metal is a doubtful zero, as the program often warned there of an unstable state, and its search lowered Co and Ni by 0.1 to 0.3 eV an atom. Atoms keep their numbers in the clean stack. The near atoms' places count from the defect's centre, with z across the layers. Each is at its periodic image nearest that, so a bond may cross the cell's edge. An IAO charge is an atom's charge in our DFT code's intrinsic atomic orbitals.", "band_edges_eV": {"HSE06": {"amorphous In₃GaZn₂O₈": {"valence": 0.0, "conduction": 2.26}, "amorphous Al₂O₃": {"valence": 0.14, "conduction": 5.57}}, "HISS": {"amorphous In₃GaZn₂O₈": {"valence": 0.0, "conduction": 3.19}, "amorphous Al₂O₃": {"valence": 0.05, "conduction": 6.56}}, "TASK": {"amorphous In₃GaZn₂O₈": {"valence": 0.0, "conduction": 2.07}, "amorphous Al₂O₃": {"valence": 0.02, "conduction": 6.14}}, "r²SCAN": {"amorphous In₃GaZn₂O₈": {"valence": 0.0, "conduction": 1.18}, "amorphous Al₂O₃": {"valence": 0.13, "conduction": 4.51}}}, "lowest held charges as the Fermi level rises through the gap of amorphous In₃GaZn₂O₈": {"HSE06": ["+2"], "HISS": ["+2"], "TASK": ["+2"], "r²SCAN": ["+2"]}, "charge_states": [{"charge": "+2", "formation_energy_eV": {"HSE06": -5.51, "HISS": -6.84, "r²SCAN": -3.87}, "in_HSE06": {"net_spin_moment_mu_B": 0, "atoms": [{"atom": "Zn271", "bonds_angstrom": {"O258": 1.888, "O103": 1.951, "O132": 2.089, "O266": 2.094}, "bond_angles_degrees": [78.2, 85.0, 88.2, 116.6, 116.7, 149.0], "iao_charge": 1.5}, {"atom": "In6", "bonds_angstrom": {"O85": 2.011, "O112": 2.042, "O266": 2.062, "O224": 2.129}, "bond_angles_degrees": [86.4, 98.9, 102.0, 107.4, 111.4, 138.4], "iao_charge": 1.15, "iao_charge_in_the_clean_stack": 1.19}, {"atom": "O103", "bonds_angstrom": {"Zn41": 1.893, "Zn271": 1.951, "In3": 2.116, "In40": 2.13}, "bond_angles_degrees": [93.4, 98.9, 99.2, 120.1, 121.6, 122.1], "iao_charge": -1.05, "iao_charge_in_the_clean_stack": -0.92}, {"atom": "O258", "bonds_angstrom": {"Zn271": 1.888, "Zn50": 1.95, "In13": 2.211, "In23": 2.421}, "bond_angles_degrees": [81.9, 99.9, 100.4, 114.5, 116.3, 144.1], "iao_charge": -1.1, "iao_charge_in_the_clean_stack": -0.96}, {"atom": "In31", "bonds_angstrom": {"O130": 1.971, "O70": 2.039, "O117": 2.138, "O218": 2.186, "O206": 2.376}, "iao_charge": 1.26, "iao_charge_in_the_clean_stack": 1.25}, {"atom": "O112", "bonds_angstrom": {"Al179": 1.825, "Zn59": 1.969, "In6": 2.042}, "bond_angles_degrees": [100.1, 114.1, 122.4], "iao_charge": -0.96, "iao_charge_in_the_clean_stack": -1.02}, {"atom": "Zn41", "bonds_angstrom": {"O103": 1.893, "O90": 1.964, "O81": 1.999, "O248": 2.034}, "bond_angles_degrees": [85.4, 89.2, 108.0, 118.6, 127.2, 129.9], "iao_charge": 1.52, "iao_charge_in_the_clean_stack": 1.53}, {"atom": "O132", "bonds_angstrom": {"Zn271": 2.089, "In24": 2.143, "In38": 2.195, "In10": 2.215}, "bond_angles_degrees": [93.3, 98.3, 99.2, 106.2, 118.4, 142.5], "iao_charge": -0.96, "iao_charge_in_the_clean_stack": -0.91}], "new_bonds_angstrom": {"In6–O112": 2.04, "In31–O218": 2.19, "In39–O72": 2.24, "Zn43–O104": 2.16, "Zn59–O138": 2.1, "O103–Zn271": 1.95, "O132–Zn271": 2.09, "O258–Zn271": 1.89, "O266–Zn271": 2.09}, "broken_bonds_angstrom": {"In6–O103": 4.04, "In6–O258": 3.59, "In31–O112": 3.13, "Zn41–O132": 2.7, "Zn43–O85": 2.49, "Zn59–O266": 2.76}, "largest_move_of_a_host_atom_angstrom": {"within 5 Å": 1.9, "beyond": 0.62}, "included_correction_for_periodic_images_eV": 0.17, "near_atoms_angstrom": {"Zn271": [0.0, 0.0, 0.0], "O258": [0.28, -1.24, -1.39], "O103": [-1.09, 0.61, 1.5], "O132": [0.41, 2.0, -0.43], "O266": [1.63, 0.38, 1.26], "Zn41": [-2.14, 1.76, 0.42], "Zn50": [1.99, -0.6, -2.08], "In3": [0.46, 1.35, 2.74], "O78": [-2.07, -2.14, 0.88], "O85": [0.79, -2.79, 1.27], "In6": [2.34, -1.53, 1.54], "In38": [2.52, 2.07, 0.19], "O248": [-2.21, 1.8, -1.61], "In24": [-0.05, 2.27, -2.51], "O224": [3.13, -1.38, -0.44], "In13": [0.21, -3.36, -0.76], "O195": [1.3, 0.9, -3.16], "In40": [-2.63, -0.59, 2.33], "O90": [-3.75, 0.84, 1.07], "In10": [0.01, 4.07, 0.26], "In23": [-0.68, -2.17, -3.41], "O81": [-2.15, 3.75, 0.3], "Zn59": [3.91, 0.82, 2.75], "O112": [3.77, -1.14, 2.94], "O130": [-4.17, -1.94, 2.9], "O206": [-5.29, -2.22, 0.12], "Al179": [3.62, -1.71, 4.67], "O218": [-3.97, -4.63, 0.86], "O70": [4.2, -4.4, 1.27], "In31": [-5.24, -3.43, 2.17], "O117": [-4.71, -4.71, 3.79]}}, "change of HSE06's formation energy in a cell of twice the area, eV": 0.14, "higher_forms_without_the_electronic_search": {"HSE06": [{"eV_higher": 0.25, "net_spin_moment_mu_B": 0, "new_bonds_angstrom": {"Ga1–O242": 1.99, "Ga18–O193": 1.99, "In23–O238": 2.18, "In38–O138": 2.37, "Zn43–O104": 2.14, "O78–Zn271": 1.91, "O140–Zn271": 2.17, "O248–Zn271": 1.94, "O258–Zn271": 1.95}, "broken_bonds_angstrom": {"Ga1–O248": 3.9, "Ga18–O78": 3.42, "In23–O258": 2.99, "In38–O132": 2.8, "Zn41–O81": 2.64}}], "r²SCAN": [{"eV_higher": 0.1, "net_spin_moment_mu_B": 0, "new_bonds_angstrom": {"Ga1–O242": 1.99, "Ga18–O193": 1.99, "In23–O238": 2.19, "In38–O138": 2.35, "Zn43–O104": 2.12, "O78–Zn271": 1.91, "O140–Zn271": 2.21, "Al170–O222": 2.25, "O248–Zn271": 1.94, "O258–Zn271": 1.95}, "broken_bonds_angstrom": {"Ga1–O248": 3.85, "Ga18–O78": 3.38, "In23–O258": 2.92, "In38–O132": 2.74, "Zn41–O81": 2.61, "O97–Al187": 2.47, "Al165–O222": 2.72}}, {"eV_higher": 0.28, "net_spin_moment_mu_B": 0, "new_bonds_angstrom": {"Ga1–O218": 1.95, "In23–O238": 2.2, "O78–Zn271": 2.1, "O140–Zn271": 2.04, "O248–Zn271": 1.94, "O258–Zn271": 1.96}, "broken_bonds_angstrom": {"Ga1–O248": 3.91, "In23–O258": 2.9}}, {"eV_higher": 0.45, "net_spin_moment_mu_B": 0, "new_bonds_angstrom": {"Ga18–O193": 2.01, "In23–O238": 2.2, "Zn43–O104": 2.14, "O78–Zn271": 1.92, "O127–Zn271": 1.96, "O140–Zn271": 2.07, "O258–Zn271": 1.97}, "broken_bonds_angstrom": {"Ga18–O78": 3.49, "In23–O258": 2.83, "In30–O140": 2.7, "In33–O127": 3.08}}, {"eV_higher": 0.64, "net_spin_moment_mu_B": 0, "new_bonds_angstrom": {"Ga18–O193": 1.99, "In38–O138": 2.42, "Zn41–Zn271": 2.67, "Zn43–O104": 2.12, "O78–Zn271": 1.87, "O248–Zn271": 2.05, "O258–Zn271": 1.92}, "broken_bonds_angstrom": {"Ga18–O78": 3.72, "In23–O258": 2.9, "Zn41–O248": 2.38}}]}}], "charges_tried_and_not_held": {"HSE06": {"+1": "an electron lay in the stack's own empty states, wholly or in part"}, "r²SCAN": {"+1": "an electron lay in the stack's own empty states, wholly or in part", "0": "an electron lay in the stack's own empty states, wholly or in part"}}, "agreement_of_the_functionals": {"formation_energies_of_one_sign": "1 of 1"}, "run_times": ["r²SCAN relaxation in our DFT code (270 atoms): 64 s on 16 vCPUs (AMD EPYC).", "search of the defect's forms with the learned potential PET-MAD, 2 runs (271 atoms): 284 to 574 s each on 16 vCPUs (AMD EPYC).", "r²SCAN single point with a search for lower states in our DFT code (270 atoms): 129 s on 16 vCPUs (AMD EPYC).", "r²SCAN rough single points on the proposed forms in our DFT code, 5 runs (271 atoms): 146 to 289 s each on 16 vCPUs (AMD EPYC 9755, Intel Xeon 6975P-C, Intel Xeon Platinum 8375C).", "r²SCAN relaxation in our DFT code, 11 runs (270 to 271 atoms): 13 to 22 s each on one H100.", "relaxations with a learned potential, and not DFT, 2 runs (271 atoms): 9 to 18 s each on one shared H100.", "r²SCAN single point with a search for lower states in our DFT code (271 atoms): 16 s on one H100.", "HSE06 relaxation in our DFT code, 2 runs (270 to 540 atoms): 25 to 32 s each on one H200.", "HSE06 single point with a search for lower states in our DFT code (270 atoms): 598 s on 32 vCPUs (AMD EPYC).", "HSE06 relaxation in our DFT code, 5 runs (271 to 541 atoms): 22 to 51 s each on one H100.", "HSE06 single point with a search for lower states in our DFT code (271 atoms): 38 s on one H100.", "HISS single point with a search for lower states in our DFT code (271 atoms): 52 s on one H100.", "HISS single point with a search for lower states in our DFT code (270 atoms): 909 s on 32 vCPUs (Intel Xeon).", "TASK single point with a search for lower states in our DFT code (271 atoms): 13 s on one H100.", "TASK single point with a search for lower states in our DFT code (270 atoms): 136 s on 16 vCPUs (AMD EPYC)."]}